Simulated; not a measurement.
{"molecule": "GeMe(NH2)3", "what": "The cross section and rate for the ionisation of triamino(methyl)germane by electrons, with its polarisability, in the gas", "formula": "CH9GeN3", "ligands": {"Me": "methyl", "NH2": "amido"}, "about": "Each species is calculated as one molecule in vacuum, in its lowest form found. Molecules are chosen to fill series, and some have never been made.", "series": ["The ions of MMe(NH2)3, in the gas", "The ions of Ge(NH2)3X, in the gas", "The ions of GeMeX3, in the gas", "The ions of GeMe₄₋ₙ(NH2)ₙ, in the gas", "The ions of GeMe(NH2)ₙ, in the gas"], "method": {"structure": "The lowest form found of the neutral, a singlet, from starts that the learned potential OrbMol-v2 proposed. It was relaxed in ωB97X-D3(BJ), in PySCF.", "cross_section": "The binary-encounter-Bethe (BEB) model of Kim and Rudd (Phys. Rev. A 50, 3954), a formula with no fitted constant, on the binding and kinetic energies of Hartree–Fock orbitals from PySCF 2.15.1. Those are in def2-TZVP. The level with the largest share (99%) of the orbital that ωB97X-D3(BJ)'s ion lacks is moved to ωB97M-V's vertical ionisation energy, as is any that lies above that, and the others keep Hartree–Fock's energies, which are often too deep. The rates depend strongly on those levels, so they're rougher than the peak. It's the total over all the ions that a collision gives, but leaves out excitation followed by autoionisation. Orbitals of like energies are listed together. Atoms beyond Ne have that basis uncontracted, and SBKJC core potentials, after Huo and Kim (Chem. Phys. Lett. 319, 576). Ionisation from those cores is left out.", "on_G₀W₀'s_levels": "The same sum, on ωB97X-D3(BJ)'s orbitals in that basis, with their binding energies from PySCF's G₀W₀ (density-fitted, by analytic continuation), and with no level moved. Each estimates a band of the photoelectron spectrum, without spin–orbit coupling, though beyond about 20 eV a real band often breaks up into satellites. Levels that DFT puts deeper than 40 eV only keep DFT's energies, and are marked so. A level's make-up is Löwdin's, in the free atoms' orbitals.", "dipole_and_polarisability": "ωB97M-V without its VV10 term, in PySCF, with all electrons in x2c-TZVPPall and diffuse functions. The polarisability is the electronic part alone, from the dipole in small static fields."}, "checks_against_measurements": ["On 13 measured peak cross sections of main-group molecules (etchants, CO2 and halides of Si, Ga, Ge and Sn), BEB on Hartree–Fock's levels is off by a mean of 1.54 Å² (20.6%), and it misses the limits that were set beforehand (20% in values, 50% in their differences, and 85% of those with the right sign). Its mean signed error is -9.8%, and its largest is 3.71 Å². Its differences between related molecules are 38% off, and 10 of the 11 that are clearly not zero have the right sign. On those 13, BEB on G₀W₀'s levels is off by 22.7%, and misses the limits too. On 7 more (alcohols, oxides of nitrogen and C2H2), which are too few to judge, the two are off by 12.5% and 20.6%, or 16.1% and 19.5% with a rough value for SiMe4.", "The rates, and the cross sections away from the peak, aren't checked.", "On 240 measured photoelectron bands up to 20 eV, of 50 small closed-shell molecules with no metal (matched in order), G₀W₀ is off by a mean of 0.24 eV (1.6%) and at most 1.0 eV, which passes the limit of 3% that was set beforehand. On 58 measured first bands of closed shells, many with heavy atoms, G₀W₀ is off by a mean of 0.15 eV (1.3%) and at most 0.5 eV, which passes the limit of 3% that was set beforehand. Radicals' aren't checked.", "On 16 measured polarisabilities (of hydrides, halides, three metallocenes and OsO4), ωB97M-V is off by a mean of 0.31 Å³ (3.6%), which passes the limit of 6% that was set beforehand, as do its trends. It had no case like this one, so this counts as unchecked."], "vertical_ionisation_energy_eV": {"ωB97M-V": 9.1, "PBE0-D3(BJ)": 8.73, "r²SCAN-D4": 8.44, "B2GP-PLYP-D3(BJ)": 8.99, "CCSD(T)": 9.12}, "Hartree–Fock_orbitals_[binding_eV,kinetic_eV,electrons]": [[10.3, 42.8, 2, "moved to the ionisation energy"], [10.5, 39.2, 2], [11.7, 39.5, 2], [12.5, 31.1, 2], [13.8, 38.0, 2], [14.3, 34.7, 2], [15.1, 25.6, 2], [15.3, 29.2, 2], [17.0, 35.0, 2], [17.4, 33.6, 4], [18.9, 26.8, 2], [25.5, 32.2, 2], [29.9, 49.4, 4], [30.9, 44.2, 2], [305.1, 435.9, 2], [422.4, 601.9, 6]], "BEB_cross_section_Å²": {"10 eV": 0.122, "12 eV": 0.582, "15 eV": 1.81, "20 eV": 4.68, "30 eV": 9.04, "50 eV": 12.8, "70 eV": 13.6, "100 eV": 13.3, "200 eV": 10.6, "500 eV": 6.25, "1000 eV": 3.79}, "its_peak": {"eV": 76, "Å²": 13.7}, "BEB_rate_coefficient_for_Maxwellian_electrons_m³_per_s": {"kT = 2 eV": {"value": 3.3e-16, "with_the_methods'_highest_and_lowest_ionisation_energies": [3.3e-16, 4.3e-16]}, "kT = 3 eV": {"value": 2.6e-15, "with_the_methods'_highest_and_lowest_ionisation_energies": [2.6e-15, 3.1e-15]}, "kT = 5 eV": {"value": 1.7e-14, "with_the_methods'_highest_and_lowest_ionisation_energies": [1.7e-14, 1.9e-14]}, "kT = 10 eV": {"value": 9.1e-14, "with_the_methods'_highest_and_lowest_ionisation_energies": [9.1e-14, 9.5e-14]}}, "on_G₀W₀'s_levels": {"G₀W₀_levels_[binding_eV,kinetic_eV,electrons,make-up]": [[9.3, 44.0, 2, "98% N 2p"], [9.6, 41.0, 2, "82% N 2p"], [10.6, 40.5, 2, "83% N 2p"], [11.7, 31.3, 2, "35% C 2p, 34% N 2p"], [12.9, 38.9, 2, "63% N 2p"], [13.4, 36.1, 2, "49% N 2p, 21% H 1s"], [14.3, 26.1, 2, "54% C 2p, 34% H 1s"], [14.5, 29.5, 2, "38% C 2p, 29% H 1s"], [16.0, 35.5, 2, "62% N 2p, 32% H 1s"], [16.4, 34.0, 4, "63% N 2p, 30% H 1s"], [17.5, 27.1, 2, "51% N 2p, 24% Ge 4s"], [22.5, 33.0, 2, "49% C 2s, 36% H 1s"], [26.0, 50.3, 4, "62% N 2s, 28% H 1s"], [26.8, 43.8, 2, "57% N 2s, 25% H 1s"], [279.2, 435.5, 2, "99% C 1s", "DFT's"], [391.1, 601.4, 6, "100% N 1s", "DFT's"]], "BEB_cross_section_Å²": {"10 eV": 0.139, "12 eV": 0.828, "15 eV": 2.42, "20 eV": 5.76, "30 eV": 10.5, "50 eV": 14.4, "70 eV": 15.2, "100 eV": 14.8, "200 eV": 11.7, "500 eV": 6.81, "1000 eV": 4.11}, "its_peak": {"eV": 73, "Å²": 15.2}, "BEB_rate_coefficient_for_Maxwellian_electrons_m³_per_s": {"kT = 2 eV": 4.4e-16, "kT = 3 eV": 3.4e-15, "kT = 5 eV": 2.1e-14, "kT = 10 eV": 1.1e-13}, "agreement": "Its first level, at 9.27 eV, is 2% above ωB97M-V's vertical ionisation energy. Its peak is 11% above that on Hartree–Fock's levels, and its rate at kT = 3 eV is 28% above theirs."}, "in_ωB97M-V": {"dipole_moment_D": 1.15, "mean_polarisability_Å³": 10.5}, "atoms_in_ωB97X-D3(BJ)_Å": "Ge 0.000 0.000 0.000; C 1.064 0.366 -1.583; H 1.812 1.143 -1.367; H 0.418 0.709 -2.404; H 1.594 -0.541 -1.915; N -1.303 -1.200 -0.494; H -1.906 -1.512 0.257; H -0.987 -2.002 -1.022; N -0.978 1.351 0.752; H -0.435 2.113 1.134; H -1.725 1.713 0.176; N 1.174 -0.433 1.348; H 0.741 -0.692 2.225; H 1.884 -1.113 1.113", "run_times": ["ωB97X-D3(BJ) relaxations of a neutral species, with its vibrations, and its single points in four functionals and with spin–orbit coupling, and its ions at that structure, its Hartree–Fock orbitals and its dipole in small fields, in PySCF (14 atoms): 535 s on 4 vCPUs (AMD EPYC).", "ωB97X-D3(BJ) single points of a neutral and its cation, with the neutral's Hartree–Fock orbitals and G0W0 levels, in PySCF (14 atoms): 83 s on 4 vCPUs (Intel Xeon)."]}